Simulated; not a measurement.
{"formula": "Pr(OH)3", "space_group": "P6_3/m", "property": "Bader charges", "method": {"name": "r²SCAN, with Bader's analysis of the density", "program": "our DFT code", "known_error": "In our tests on ten compounds of lanthanides with 4f in the core, our DFT code's charge on the lanthanide was 0.03 to 0.08 e higher than VASP's, and no other element's differed by more."}, "notes": ["A Bader charge is not an oxidation state: in a salt it's usually smaller, and in an alloy it also counts how the atoms share the space.", "Our own script averages the atoms' charges, and gives any maximum of the density on a bond between two like atoms of a non-metal or metalloid to those atoms.", "The remaining notes are on the crystal's structure and ground state.", "Pr is calculated as trivalent, with its 4f electrons held in the core, so their moment and levels are left out. Its PAW file is pslibrary's, regenerated with an added f projector that was set by agreement with VASP.", "Pr's filled 4f level can really lie above the anions' bands, and narrow the gap greatly.", "The gap in r²SCAN is usually too narrow, unless a real 4f level lies inside it."], "caution": "The crystal's structure or ground state is in some doubt; see the notes after the results.", "structure": {"cell": {"a": 6.494, "c": 3.773}, "sites": [["Pr", "2c", "1/3", "2/3", 0.25], ["O", "6h", 0.3921, 0.0819, 0.25], ["H", "6h", 0.2749, 0.1313, 0.25]], "relaxed_in": "r²SCAN", "starting_structure": "a calculated one from the Materials Project"}, "values": {"mean_charges_e": {"Pr": 2.31, "O": -1.31, "H": 0.54}, "mean_basin_volumes_Å3": {"Pr": 16.1, "O": 14.4, "H": 3.2}}, "ground_state": {"method": "r²SCAN", "program": "our DFT code", "energy_above_hull_meV_per_atom": 0, "magnetic_order_without_4f_moments": "none"}, "notes_on_the_results": {"notes": ["The remaining notes are on the crystal's structure and ground state.", "Learned potentials relaxed some other structures of this formula and put them higher, and DFT didn't calculate them, so one may still be lower."]}, "run_times": {"this_property": ["Our DFT code, r²SCAN single point with Bader charges (14 atoms, 360 k-points): 15 s on 4 vCPUs (AMD EPYC)."]}}